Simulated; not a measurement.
{"formula": "CaZnO2", "space_group": "Pna2_1", "property": "point defect", "of": {"defect": "interstitial Zn"}, "method": {"name": "HSE06 supercell at one k-point, with the atoms held where r²SCAN left them after a search in PBEsol, and corrected for its size", "program": "VASP 6.6.1, with our DFT code for the band gap and the permittivities, and pydefect 0.10.1 for the correction"}, "notes": ["Charges from +2 to 0 were calculated, in a supercell of 64 atoms whose images lie 10.3 Å apart. There, at one mean-value k-point, away from Γ, VASP relaxed seven defect structures with PBEsol, and then, with r²SCAN, the best at each charge that the defect held. A relaxation stops, often at its first step in the second functional, once it is predicted to gain under 4 meV more in the first or 8 meV in the second, and that gain is counted. One that runs out of steps may have up to 50 meV left. The size correction (after Kumagai and Oba) uses a static permittivity of 7.2 to 11.1 by axis.", "Only its likeliest places were calculated, so a lower one may have been missed. Only the nearest neighbours are listed, so longer bonds may be left out.", "The remaining notes are on the crystal's structure and ground state.", "The gap in r²SCAN is typically 20 to 30% too narrow, by our tests."], "caution": "Some of these results are doubtful; see the notes after them.", "values": {"host_band_gap_eV": 3.84, "stable_charges": null, "transition_levels": [{"charges": "+2/0", "above_valence_band_eV": null, "below_conduction_band_eV": null}]}, "structure": {"cell": {"a": 6.136, "b": 7.158, "c": 5.151}, "sites": [["Ca", "4a", 0.1047, 0.1218, 0], ["Zn", "4a", 0.0729, 0.6293, 0.019], ["O", "4a", 0.047, 0.6073, 0.4016], ["O", "4a", 0.1031, 0.1405, 0.4508]], "relaxed_in": "r²SCAN", "starting_structure": "a calculated one from the Alexandria database"}, "ground_state": {"method": "r²SCAN", "program": "our DFT code", "energy_above_hull_meV_per_atom": 91, "magnetic_order": "none"}, "notes_on_the_results": {"notes": ["VASP then ran HSE06 on four of the defect's structures and on the perfect cell, with the atoms held. Those are the states that were stable in r²SCAN or might become so, and the hybrid hasn't tested any other charge. The valence-band top is the perfect cell's highest level, moved by r²SCAN's step from its k-point to the true top, and the gap of 3.8 eV is HSE06's by our DFT code.", "As the Fermi level rises through the gap, the defect's charge seems to go from +2 to 0. (+2/0) isn't settled: at a charge of +1, the study in r²SCAN, with self-interaction taken out, traps its electron, and the hybrid binds it less than that study does, and by under 0.6 eV if at all, on a structure from that study. Whatever that state's energy, the charges +2 and 0 cross 3.15 eV above the valence-band top and 0.69 eV below the conduction-band bottom. The charge of 0 may not be stable at all, since the state at a charge of +1 may lie lower. No negative state was found to be stable in the gap.", "Counting from the valence-band top, the study from r²SCAN's energies, in the same gap, has (+2/+1) at 2.97 eV; (+1/0) at 3.09 eV. That study's energy at a charge of +1 isn't plain r²SCAN's, whose self-interaction tends to spread a carrier. The trapped electron's energy is taken from its orbital, as calculated in the same structure without that carrier. Not all of that study's levels are settled.", "At a charge of +2, it has 4 O at 1.97 to 2.03 Å, and one O atom has moved 0.7 Å towards it. At a charge of 0, it has 3 O at 1.97 to 2.29 Å and 1 Zn at 2.36 Å, and one O atom has moved 0.8 Å off its site.", "With self-interaction taken out, the study in r²SCAN traps an electron 0.87 eV from the conduction-band bottom, at a charge of +1. Methods can differ by half an eV or more on such a carrier, even on one structure.", "No run was made at a negative charge, since the search stops where PBEsol shows no level of the defect's own for more electrons, so such a state isn't ruled out.", "These further numbers aren't settled. A state at a charge of +1 isn't counted, since a carrier is bound less than in r²SCAN with its self-interaction taken out. If it is counted, then by HSE06's own states, at +2, +1 and 0, the metastable (+2/+1) lies 0.43 eV below the conduction-band bottom.", "HSE06 often makes so wide a gap too narrow, by a few tenths of an eV or, in the widest, by over 2 eV, so levels may lie further from one edge or both than is given, and one just inside the true gap may be missed.", "The remaining notes are on the crystal's structure and ground state.", "Another structure of this formula, one built by analogy with a form of SrZnO₂, in space group Pnma, lies 57 meV per atom below the crystal."], "on_the_method": {"known_error": "This sort of defect wasn't checked systematically, but donors' levels deeper than 0.1 eV were 0.3 eV from measured ones on average, and anion vacancies' 0.5 eV."}}, "run_times": {"this_property": ["Our DFT code, r²SCAN single point (16 atoms, 48 k-points): 12 s on 4 vCPUs (AMD EPYC).", "Our DFT code, HSE06 single point with band energies (16 atoms, 54 k-points, bands at 1 k-point): 81 s on 16 vCPUs (AMD EPYC).", "Our DFT code, r²SCAN single point with band energies (16 atoms, 96 k-points, bands at 4 k-points): 17 s on 4 vCPUs (AMD EPYC).", "Our DFT code, r²SCAN DFPT Γ-point phonons, permittivity and Born charges with their ground state (16 atoms, 72 k-points, further k-points of its own for the field's response): 51 s on 16 vCPUs (AMD EPYC).", "pydefect, finite-size charge corrections, 13 runs: 2 to 3 s each on 4 vCPUs, summing to 27 s.", "Its runs, timed or not, include those on the perfect crystal, and the semilocal search for the defect's structures."]}}